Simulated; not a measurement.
{"material": "amorphous Si₀.₈Mg₀.₂O₁.₈ on InGaP₂", "family": "amorphous insulators on silicon, germanium and other cubic channels", "design": {"channel": "InGaP2", "host": "Si", "guest": "Mg", "share": 0.2, "nitrogen": 0}, "what": "one cell of amorphous Si₀.₈Mg₀.₂O₁.₈", "formula": "Mg8O72Si32", "method": "Quenched from the melt with the learned potential PET-MAD, which also gave the vibrations, and relaxed with its cell in r²SCAN (our DFT code). The gap with vibrations is from one snapshot, so its difference from the gap at rest is noisy. A gap is at Γ. It passes over one filled level for every 20 anions, and up to as many empty ones that are spread over fewer than ten atoms. The optical permittivity is from r²SCAN in VASP.", "check_against_measurements": {"summary": "This method failed its check, against internal photoemission from one group on 12 channels and photoemission from seven groups on silicon. Between channels, a change in the insulator's conduction edge over the channel's valence edge was 0.68 eV off (root mean square), where 0.5 was allowed and predicting no change gives 0.70. A change of insulator was 0.69 eV off for electrons, against 0.64, and 0.87 for holes, against 0.92. Without silica, both were about twice as far off as predicting no change. Against internal photoemission, the conduction edges of insulators other than silica lay 0.5 eV too low on silicon, on average, and 0.5 eV too high on germanium. Barriers for holes were 0.7 eV too high on average, and Al₂O₃'s and HfO₂'s on silicon 0.9 to 2.3 eV too high. Nine of the alloy channels weren't compared, SiGe among them. The channel's gap, which the barrier for electrons subtracts, is unchecked, as are the density, the permittivity and the bonds.", "properties": {}}, "caveats": ["By our own rule, a cell is partly crystallised if its cations' strongest Bragg peak is over half a perfect crystal's. Glassy ones have 0.15 to 0.4 of it, and some lie between.", "The hybrid's gaps of these glasses can miss those of real films by about 2 eV either way. Silica's is 9.9 eV against a measured 8.9 (Afanas'ev and Stesmans, 2000)."], "quench_ps": 13.8, "partly_crystallised": false, "density_g_cm3": 2.241, "optical_permittivity_zz": 2.177, "gap_ev": {"r2scan": 4.757, "hse06": 5.8, "dielectric_dependent_pbe0": 8.659, "dielectric_dependent_pbe0_with_vibrations": 8.548}, "cations": {"Mg": {"anions_around": 4.0, "median_bond_angstrom": 2.036}, "Si": {"anions_around": 4.031, "median_bond_angstrom": 1.625}}, "largest_force_left_ev_angstrom": 0.026, "structure_from_learned_potential": {"lattice_angstrom": [[11.901, 0.0, 0.0], [0.0, 11.901, 0.0], [0.0, 0.0, 11.901]], "sites_fractional": [["O", 0.2618, 0.1119, 0.2449], ["O", 0.9705, 0.3044, 0.6787], ["O", 0.5825, 0.745, 0.5657], ["O", 0.6768, 0.5632, 0.513], ["Si", 0.2967, 0.958, 0.5334], ["Si", 0.6056, 0.0059, 0.3989], ["Mg", 0.6186, 0.6275, 0.2415], ["Si", 0.4918, 0.966, 0.1839], ["O", 0.4117, 0.3732, 0.8406], ["O", 0.0627, 0.1875, 0.229], ["O", 0.3234, 0.1563, 0.9151], ["Si", 0.5427, 0.2283, 0.4961], ["O", 0.3606, 0.9253, 0.1893], ["O", 0.7956, 0.9339, 0.79], ["O", 0.7714, 0.208, 0.7198], ["Si", 0.9013, 0.1918, 0.6771], ["Mg", 0.038, 0.3708, 0.8039], ["O", 0.1887, 0.7443, 0.1171], ["O", 0.3051, 0.6858, 0.3223], ["Si", 0.9685, 0.109, 0.903], ["O", 0.8868, 0.1994, 0.9653], ["Si", 0.8872, 0.33, 0.0107], ["O", 0.4057, 0.2569, 0.4917], ["Si", 0.211, 0.2213, 0.9408], ["O", 0.6412, 0.6869, 0.0817], ["O", 0.4118, 0.4874, 0.3527], ["Si", 0.5239, 0.6075, 0.0362], ["O", 0.5554, 0.8952, 0.0853], ["O", 0.5769, 0.4955, 0.9769], ["O", 0.5564, 0.3859, 0.4725], ["O", 0.2111, 0.2579, 0.0737], ["O", 0.9507, 0.1018, 0.7684], ["O", 0.8909, 0.125, 0.5556], ["Si", 0.9643, 0.2838, 0.2593], ["O", 0.4969, 0.5147, 0.6442], ["O", 0.7773, 0.7506, 0.7229], ["O", 0.0072, 0.8274, 0.7147], ["O", 0.5675, 0.2224, 0.6348], ["O", 0.7558, 0.3725, 0.0085], ["Si", 0.3025, 0.3744, 0.7676], ["Si", 0.5559, 0.226, 0.1729], ["Si", 0.6029, 0.4702, 0.5756], ["O", 0.4673, 0.5959, 0.1572], ["Si", 0.3936, 0.6156, 0.3945], ["O", 0.4906, 0.3003, 0.2665], ["O", 0.2777, 0.9441, 0.3977], ["O", 0.3895, 0.6961, 0.7231], ["O", 0.7206, 0.0479, 0.343], ["Si", 0.6945, 0.8426, 0.7853], ["O", 0.8722, 0.2067, 0.3231], ["Si", 0.378, 0.5849, 0.6533], ["Si", 0.6616, 0.2822, 0.7147], ["Si", 0.6414, 0.683, 0.4599], ["O", 0.8536, 0.8996, 0.5777], ["O", 0.0372, 0.7366, 0.2902], ["O", 0.7398, 0.7276, 0.3799], ["O", 0.9815, 0.8297, 0.1005], ["Si", 0.5256, 0.4165, 0.3329], ["Mg", 0.1463, 0.6634, 0.398], ["O", 0.0515, 0.7575, 0.5078], ["Si", 0.1962, 0.2248, 0.2036], ["Si", 0.0871, 0.7994, 0.1804], ["O", 0.6762, 0.2363, 0.4379], ["Mg", 0.33, 0.6919, 0.1589], ["O", 0.6304, 0.802, 0.8991], ["O", 0.9205, 0.3365, 0.1444], ["O", 0.9486, 0.9836, 0.9496], ["Si", 0.258, 0.9774, 0.2673], ["O", 0.8831, 0.0247, 0.1555], ["O", 0.9294, 0.9595, 0.3903], ["O", 0.4434, 0.687, 0.9673], ["Si", 0.874, 0.8525, 0.7041], ["Si", 0.6299, 0.3704, 0.9685], ["O", 0.5449, 0.9286, 0.3036], ["O", 0.2838, 0.4959, 0.7047], ["Mg", 0.4571, 0.2353, 0.8997], ["O", 0.5029, 0.1001, 0.1598], ["O", 0.6852, 0.2198, 0.2107], ["O", 0.1847, 0.2837, 0.4824], ["Si", 0.2881, 0.2258, 0.5499], ["Mg", 0.4658, 0.7669, 0.8342], ["Si", 0.5468, 0.8723, 0.5893], ["Mg", 0.9135, 0.7882, 0.3956], ["Si", 0.8978, 0.931, 0.065], ["Si", 0.6548, 0.8162, 0.0354], ["O", 0.0965, 0.1518, 0.9209], ["O", 0.5198, 0.1035, 0.4348], ["O", 0.5757, 0.8818, 0.7248], ["O", 0.2894, 0.2744, 0.6762], ["Si", 0.1524, 0.381, 0.3885], ["O", 0.6314, 0.4739, 0.2784], ["O", 0.2221, 0.3343, 0.2767], ["Si", 0.0861, 0.8512, 0.5987], ["O", 0.6172, 0.2983, 0.8476], ["O", 0.963, 0.4069, 0.9353], ["O", 0.7766, 0.8663, 0.0434], ["O", 0.6847, 0.4043, 0.6606], ["Mg", 0.9922, 0.0375, 0.2652], ["O", 0.5493, 0.2821, 0.0446], ["O", 0.5265, 0.669, 0.3781], ["O", 0.4229, 0.9156, 0.5663], ["O", 0.1948, 0.3384, 0.8562], ["Si", 0.7396, 0.1823, 0.3311], ["O", 0.2219, 0.8681, 0.607], ["O", 0.0194, 0.3662, 0.3492], ["Si", 0.9287, 0.0009, 0.5179], ["O", 0.2772, 0.0887, 0.5619], ["O", 0.1696, 0.507, 0.4206], ["O", 0.3519, 0.621, 0.5233], ["O", 0.0543, 0.9807, 0.5655], ["O", 0.6348, 0.9408, 0.5135], ["O", 0.1331, 0.9324, 0.2285]]}, "structure_after_r2scan": {"lattice_angstrom": [[11.825, -0.049, 0.313], [-0.049, 11.885, -0.268], [0.313, -0.268, 11.85]], "sites_fractional": [["O", 0.2624, 0.1073, 0.2479], ["O", 0.9956, 0.3079, 0.6808], ["O", 0.573, 0.7554, 0.5764], ["O", 0.6751, 0.5734, 0.5217], ["Si", 0.2896, 0.9607, 0.531], ["Si", 0.5993, 0.0054, 0.4028], ["Mg", 0.6281, 0.6297, 0.2509], ["Si", 0.4963, 0.9612, 0.1898], ["O", 0.4249, 0.3649, 0.8146], ["O", 0.0647, 0.1809, 0.2182], ["O", 0.3315, 0.149, 0.8895], ["Si", 0.5442, 0.2331, 0.5017], ["O", 0.3645, 0.9196, 0.1843], ["O", 0.7787, 0.9493, 0.7985], ["O", 0.785, 0.2308, 0.7115], ["Si", 0.9159, 0.2022, 0.6726], ["Mg", 0.0573, 0.3761, 0.8085], ["O", 0.1999, 0.7322, 0.1175], ["O", 0.303, 0.6793, 0.3297], ["Si", 0.9737, 0.1058, 0.8933], ["O", 0.8921, 0.1933, 0.9683], ["Si", 0.8915, 0.3255, 0.015], ["O", 0.4072, 0.2645, 0.508], ["Si", 0.2199, 0.2134, 0.932], ["O", 0.6493, 0.6811, 0.0754], ["O", 0.4111, 0.4835, 0.367], ["Si", 0.5315, 0.6, 0.0471], ["O", 0.5749, 0.8921, 0.0948], ["O", 0.5794, 0.4856, 0.9822], ["O", 0.5599, 0.3902, 0.4806], ["O", 0.2265, 0.2365, 0.0683], ["O", 0.9498, 0.105, 0.7597], ["O", 0.9061, 0.1395, 0.5464], ["Si", 0.9664, 0.2774, 0.2568], ["O", 0.4901, 0.5307, 0.6508], ["O", 0.7647, 0.7684, 0.7131], ["O", 0.9935, 0.8414, 0.7084], ["O", 0.5759, 0.2245, 0.6373], ["O", 0.759, 0.3662, 0.0183], ["Si", 0.3045, 0.3754, 0.7684], ["Si", 0.5594, 0.2211, 0.1756], ["Si", 0.5994, 0.4802, 0.584], ["O", 0.4801, 0.5925, 0.1732], ["Si", 0.3866, 0.614, 0.406], ["O", 0.4957, 0.2986, 0.2748], ["O", 0.276, 0.9414, 0.3943], ["O", 0.373, 0.7061, 0.7404], ["O", 0.714, 0.0433, 0.336], ["Si", 0.6782, 0.8558, 0.7851], ["O", 0.8736, 0.1934, 0.3138], ["Si", 0.3671, 0.594, 0.665], ["Si", 0.6675, 0.2917, 0.7135], ["Si", 0.6332, 0.6878, 0.4687], ["O", 0.8446, 0.9238, 0.5819], ["O", 0.0295, 0.7339, 0.2775], ["O", 0.7309, 0.7284, 0.379], ["O", 0.0007, 0.8241, 0.0785], ["Si", 0.5293, 0.4177, 0.342], ["Mg", 0.1358, 0.6608, 0.3871], ["O", 0.0391, 0.7589, 0.4992], ["Si", 0.201, 0.2154, 0.199], ["Si", 0.0915, 0.7935, 0.1704], ["O", 0.6774, 0.2383, 0.4341], ["Mg", 0.3376, 0.6801, 0.1633], ["O", 0.6176, 0.8021, 0.8981], ["O", 0.9243, 0.3347, 0.1481], ["O", 0.9586, 0.9782, 0.9332], ["Si", 0.2578, 0.9725, 0.2652], ["O", 0.8824, 0.0064, 0.1451], ["O", 0.9232, 0.9593, 0.3845], ["O", 0.4407, 0.6729, 0.9889], ["Si", 0.8613, 0.8727, 0.7037], ["Si", 0.6354, 0.362, 0.9761], ["O", 0.5342, 0.9251, 0.3121], ["O", 0.2787, 0.4999, 0.7212], ["Mg", 0.4651, 0.2325, 0.8821], ["O", 0.5059, 0.0946, 0.1668], ["O", 0.69, 0.2139, 0.2056], ["O", 0.1871, 0.2829, 0.4734], ["Si", 0.2811, 0.2294, 0.5495], ["Mg", 0.4479, 0.7604, 0.8612], ["Si", 0.5366, 0.8844, 0.5976], ["Mg", 0.9061, 0.7886, 0.3882], ["Si", 0.9095, 0.9176, 0.0466], ["Si", 0.6648, 0.8081, 0.0285], ["O", 0.1029, 0.1491, 0.907], ["O", 0.5165, 0.1075, 0.4406], ["O", 0.563, 0.9028, 0.7326], ["O", 0.2612, 0.2827, 0.6761], ["Si", 0.151, 0.3782, 0.3859], ["O", 0.6364, 0.4753, 0.2854], ["O", 0.2215, 0.332, 0.2677], ["Si", 0.0762, 0.8547, 0.5901], ["O", 0.6256, 0.2946, 0.851], ["O", 0.9679, 0.4033, 0.9396], ["O", 0.793, 0.8449, 0.0179], ["O", 0.6767, 0.4178, 0.6694], ["Mg", 0.9846, 0.0343, 0.2559], ["O", 0.5508, 0.2741, 0.0486], ["O", 0.5203, 0.668, 0.3912], ["O", 0.4143, 0.9243, 0.5687], ["O", 0.2076, 0.3411, 0.8729], ["Si", 0.7384, 0.1764, 0.3245], ["O", 0.2121, 0.8691, 0.6006], ["O", 0.0174, 0.3566, 0.3533], ["Si", 0.9287, 0.0093, 0.5113], ["O", 0.269, 0.0929, 0.5589], ["O", 0.1627, 0.5067, 0.4174], ["O", 0.3391, 0.6242, 0.5365], ["O", 0.0534, 0.9821, 0.5512], ["O", 0.6289, 0.9471, 0.5169], ["O", 0.1344, 0.9269, 0.2238]]}, "run_times": ["r²SCAN and HSE06 on the channel's crystal in our DFT code (8 atoms): 85 s on 16 vCPUs (Intel Xeon).", "melt, quench and vibrations of the glass with PET-MAD, 6 runs (112 atoms): 4,597 to 8,632 s each on 4 vCPUs (AMD EPYC).", "r²SCAN relaxation of the glass in our DFT code, 6 runs (112 atoms): 106 to 1,488 s each on 16 vCPUs (AMD EPYC, Intel Xeon).", "levels of the glass in our DFT code, once with HSE06 and twice with dielectric-dependent PBE0, 6 runs (112 atoms): 199 to 477 s each on 16 vCPUs (AMD EPYC, Intel Xeon).", "melt and quench of the insulator on the channel with PET-MAD, 10 runs (254 atoms): 724 to 1,937 s each on 16 vCPUs (AMD EPYC, Intel Xeon).", "r²SCAN relaxation of the stack in our DFT code, 10 runs (254 atoms): 180 to 504 s each on 16 vCPUs (AMD EPYC)."]}